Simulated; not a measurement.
{"formula": "K3HSe2O8", "space_group": "C2/c", "property": "large polarons", "method": {"name": "r²SCAN, by Fröhlich's model and Feynman's solution of it, from the band masses, the Born charges and the vibrations at Γ", "program": "dft", "known_error": "In our tests on six simple semiconductors and halides, the electrons' coupling lay within 20% of the value that follows from measurements in five (listed by Devreese, arXiv:cond-mat/0004497) and was half of it in CuCl (whose measured phonon we took from memory), and holes, edges of d or f bands and compounds of Pb, Bi or Po weren't tested."}, "notes": ["Spin–orbit coupling is left out. Where an edge is made of the levels of Se, other than s levels, it can change that carrier's mass severalfold, and the other values change with the mass.", "Masses are in electron masses, at the polar phonons' energy from each band edge, and α is the Fröhlich coupling. The model leaves out short-range forces, which can trap a carrier whatever its α.", "The remaining notes are on the crystal's structure and ground state.", "The gap in r²SCAN is typically 20 to 30% too narrow, by our tests."], "caution": "Some of these results are doubtful; see the notes after them.", "structure": {"cell": {"a": 14.928, "b": 5.904, "c": 10.088, "beta": 103.78}, "sites": [["K", "4e", 0, 0.2391, 0.25], ["K", "8f", 0.1947, 0.2662, 0.6518], ["H", "4a", 0, 0, 0], ["Se", "8f", 0.1166, 0.2293, 0.9612], ["O", "8f", 0.0015, 0.1739, 0.9364], ["O", "8f", 0.1287, 0.4624, 0.8808], ["O", "8f", 0.155, 0.2506, 0.1267], ["O", "8f", 0.1592, 0.0082, 0.9001]], "relaxed_in": "r²SCAN", "starting_structure": "a measured one from the Crystallography Open Database"}, "values": {"electron_frohlich_coupling": null, "electron_polaron_binding_meV": null, "electron_polaron_mass_m_e": null, "hole_frohlich_coupling": null, "hole_polaron_binding_meV": null, "hole_polaron_mass_m_e": null, "mean_longitudinal_polar_phonon_meV": null}, "ground_state": {"method": "r²SCAN", "program": "dft", "energy_above_hull_meV_per_atom": 0, "magnetic_order": "none"}, "notes_on_the_results": {"notes": ["A vibration at Γ is imaginary, at 613i cm⁻¹, so the crystal would distort. That vibration's kinetic energy is 70% H, 17% O and 13% Se.", "ε∞ is 2.43. What follows is for the undistorted crystal, and leaves out any vibration that stays imaginary with the long wave's own field. By the others, 1/ε∞ − 1/ε₀, as a mean over directions, is 0.528, which is over 1/ε∞, as it can be only in an unstable crystal. The longitudinal polar modes that screen most lie between 22 and 115 meV. One mean stands for them only roughly. Of all this, only ε∞ counts as a value.", "Electrons, at Γ: the conductivity mass is 0.60, and α uses ⟨√m⟩² = 0.60. Summed over the polar modes, α is 8.36, and with a mean phonon of 36 meV the length √(ħ/2mω) is 13.4 Å. The polaron is bound by 368 meV, and its mass is 24. The polaron's binding and mass are unsure, since so strongly coupled a carrier may well trap itself and hop, which a large polaron's model doesn't describe. None of these numbers for the electrons counts as a value, since the crystal would distort.", "Holes, at Γ: the conductivity mass is 4.5, and α uses ⟨√m⟩² = 5.1. Summed over the polar modes, α is 25.22, and with a mean phonon of 35 meV the length √(ħ/2mω) is 4.6 Å. The polaron is bound by 2470 meV, and its mass is 100000. With the band's anisotropy, the coupling is taken to add to the polaron's mass as α = 33.08 would in a round band. By direction and band, the masses run from about 2.4 to 22 or more, so one mass stands for them only roughly. The polaron's binding and mass are unsure, since so strongly coupled a carrier may well trap itself and hop, which a large polaron's model doesn't describe. None of these numbers for the holes counts as a value, since the crystal would distort."]}, "run_times": {"this_property": ["r²SCAN DFPT Γ-point phonons, permittivity and Born charges with their ground state (28 atoms, 24 k-points, further k-points of its own for the field's response): 71 s on 16 vCPUs (AMD EPYC).", "r²SCAN single point with band energies (28 atoms, 24 k-points, bands at 105 k-points): 25 s on 16 vCPUs (AMD EPYC).", "Together these used 26 vCPU-minutes."]}}